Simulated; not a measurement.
{"formula": "Sr6Ca2Co5Fe3O24", "space_group": "P1", "property": "Bader charges", "method": {"name": "r²SCAN+U (U = 2.3 eV on Co and 2.5 eV on Fe), with Bader's analysis of the density", "program": "our DFT code", "known_error": "In our tests on over 100 crystals, our DFT code's and VASP's mean charges of an element differed by 0.01 e in the median, and by about 0.3 e at most, in perchlorates, where our DFT code's match a calculation with all the electrons."}, "notes": ["Sites are numbered by element in the order of the structure's list, and are given only where an element's atoms differ by 0.05 e or more.", "A Bader charge is not an oxidation state: in a salt it's usually smaller, and in an alloy it also counts how the atoms share the space.", "Our own script averages the atoms' charges, and gives any maximum of the density on a bond between two like atoms of a non-metal or metalloid to those atoms.", "Electrons between the atoms, as in an electride, count as an atom's unless the density has a maximum there.", "The remaining notes are on the crystal's structure and ground state.", "r²SCAN+U can choose the wrong magnetic order, or give one to a crystal that really has none."], "caution": "The crystal's structure or ground state is in some doubt; see the notes after the results.", "values": {"mean_charges_e": {"Sr": 1.63, "Ca": 1.64, "Co": 1.75, "Fe": 1.96, "O": -1.15}, "charges_of_unlike_sites_e": {"O1": -1.17, "O2": -1.15, "O3": -1.16, "O4": -1.13, "O5": -1.17, "O6": -1.12, "O7": -1.13, "O8": -1.18, "O9": -1.14, "O10": -1.17, "O11": -1.13, "O12": -1.13, "O13": -1.16, "O14": -1.12, "O15": -1.17, "O16": -1.12, "O17": -1.19, "O18": -1.19, "O19": -1.19, "O20": -1.19, "O21": -1.12, "O22": -1.16, "O23": -1.14, "O24": -1.19}, "mean_basin_volumes_Å3": {"Sr": 14.9, "Ca": 11.7, "Co": 6.9, "Fe": 6.6, "O": 11.8}}, "structure": {"cell": {"a": 7.647, "b": 7.648, "c": 7.691, "alpha": 89.98, "beta": 89.94, "gamma": 89.78}, "sites": [["Sr", "1a", 0, 0, 0], ["Sr", "1a", 0.0001, 0.5036, 0.5019], ["Sr", "1a", 0.0072, 0.9963, 0.5029], ["Sr", "1a", 0.495, 0.5101, 0.9995], ["Sr", "1a", 0.5047, 0, 0.5037], ["Sr", "1a", 0.9919, 0.5074, 0.998], ["Ca", "1a", 0.4992, 0.5052, 0.4996], ["Ca", "1a", 0.5, 0.0011, 0.002], ["Co", "1a", 0.2505, 0.253, 0.25], ["Co", "1a", 0.2522, 0.2537, 0.751], ["Co", "1a", 0.2526, 0.7535, 0.7516], ["Co", "1a", 0.7469, 0.7533, 0.7508], ["Co", "1a", 0.7476, 0.2519, 0.751], ["Fe", "1a", 0.2522, 0.7531, 0.2509], ["Fe", "1a", 0.7465, 0.2527, 0.2512], ["Fe", "1a", 0.7479, 0.7534, 0.2511], ["O", "1a", 0.0011, 0.7376, 0.7299], ["O", "1a", 0.0157, 0.2645, 0.2518], ["O", "1a", 0.229, 0.7344, 0.0084], ["O", "1a", 0.2394, 0.9898, 0.7642], ["O", "1a", 0.2398, 0.9974, 0.2336], ["O", "1a", 0.2487, 0.2649, 0.9814], ["O", "1a", 0.2534, 0.243, 0.5201], ["O", "1a", 0.2721, 0.5084, 0.2725], ["O", "1a", 0.2739, 0.5175, 0.7329], ["O", "1a", 0.2746, 0.766, 0.4937], ["O", "1a", 0.4842, 0.2386, 0.2464], ["O", "1a", 0.5, 0.7775, 0.7865], ["O", "1a", 0.5015, 0.7736, 0.2238], ["O", "1a", 0.5149, 0.2388, 0.7561], ["O", "1a", 0.7189, 0.7312, 0.4928], ["O", "1a", 0.7331, 0.5201, 0.7627], ["O", "1a", 0.7363, 0.5018, 0.2342], ["O", "1a", 0.7391, 0.2745, 0.4926], ["O", "1a", 0.7462, 0.2323, 0.0101], ["O", "1a", 0.7613, 0.0044, 0.2716], ["O", "1a", 0.7631, 0.9858, 0.7343], ["O", "1a", 0.7673, 0.7691, 0.0091], ["O", "1a", 0.9822, 0.2631, 0.7495], ["O", "1a", 0.9979, 0.7414, 0.2705]], "relaxed_in": "r²SCAN+U (U = 2.3 eV on Co and 2.5 eV on Fe)", "starting_structure": "a calculated one from the Materials Project"}, "ground_state": {"method": "r²SCAN+U", "program": "our DFT code", "energy_above_hull_meV_per_atom": 59, "magnetic_order": "ferromagnetic"}, "notes_on_the_results": {"notes": ["The remaining notes are on the crystal's structure and ground state.", "The crystal's relaxation began in space group P2 with 40 atoms in the primitive cell, and didn't keep that symmetry.", "The crystal comes out as a metal with its U, which suits insulators: a U favours moments, and an order of charges or orbitals that would open a gap can be missed."]}, "run_times": {"this_property": ["Our DFT code, r²SCAN+U single point with Bader charges (40 atoms, 200 k-points, spin-polarised): 16 min on 16 vCPUs (Intel Xeon)."]}}